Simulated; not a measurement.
{"formula": "Ti6PtAu", "space_group": "Pm-3", "property": "magnetic ground state among collinear orders", "method": {"name": "r²SCAN", "program": "dft", "known_error": "On metals with no moment on V to Ni or in an f shell in our tests, it told rightly whether a magnet has a net moment or is an antiferromagnet in 4 of 7, gave moments to 7 of 18 that have no magnetic order, and made weak magnets' moments several times too large. Its competing phases and elements may have used any of our builds. Put on one zero, their energies agreed within 0.13 meV per atom in nine of ten, but about one magnetic run in fifty ended in another state."}, "notes": ["The moments are spins alone, and a site's is that within a sphere whose radius is about 0.4 of its atom's shortest bond.", "The values with spin–orbit coupling rest on a further run, with no atom moved and the spins started along c. All the others leave it out."], "caution": "Some of these results are doubtful; see the notes after them.", "values": {"magnetic_order": "antiferromagnetic", "kind_of_order_is_decided_in_this_method": true, "net_moment_μB_per_formula_unit": 0.0, "site_moments_μB": {"Ti": [0.28, -0.28]}, "with_spin_orbit": {"sizes_of_spin_moments_μB": {"Ti": 0.28}}, "without_it_on_the_same_k_points": {"sizes_of_spin_moments_μB": {"Ti": 0.29}}, "list_of_orders": [{"order": "the ground state's order (spins opposed in none of the Ti–Ti pairs at 2.49 Å, all at 2.56 Å and half at 3.09 Å)", "energy_meV_per_magnetic_atom": -5.9}, {"order": "spins opposed in all of the Ti–Ti pairs at 2.49 Å, none at 2.56 Å and half at 3.09 Å", "energy_meV_per_magnetic_atom": -3.4}, {"order": "spins opposed in none of the Ti–Ti pairs at 2.49 Å, none at 2.56 Å and all at 3.09 Å (0.4 μB on only 2/3 of the Ti)", "energy_meV_per_magnetic_atom": -1.6}, {"order": "no moments", "energy_meV_per_magnetic_atom": 0}]}, "structure": {"cell": {"a": 5.059}, "sites": [["Ti", "6f", 0.2442, 0, 0.5], ["Pt", "1a", 0, 0, 0], ["Au", "1b", 0.5, 0.5, 0.5]], "relaxed_in": "r²SCAN", "starting_structure": "a calculated one from the Materials Project"}, "ground_state": {"method": "r²SCAN", "program": "dft", "energy_above_hull_meV_per_atom": 2}, "notes_on_the_results": {"notes": ["By their coarse meshes of k-points, the list's energies can be several meV off.", "Spins are parallel out to 2.47 Å, and opposed in all of the Ti–Ti pairs at 2.59 Å and in half at 3.10 Å. The spins form (111) layers 1.5 Å apart, two up and two down. DFT often gives a metal weak moments that the real one lacks, so this one's may not be real.", "This is the lowest state found from eight collinear starts. The list's distances and energies, per Ti, are from rougher runs with fewer k-points, on the structure relaxed from parallel spins. With the two compared states relaxed and with the full k-points, this state lies 6.7 meV per Ti below the state without moments."]}}